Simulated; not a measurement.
{"formula": "Ti6FeRu", "space_group": "I4/mmm", "property": "orbital make-up of the electronic states", "method": {"name": "r²SCAN, with Löwdin's projections of the states", "program": "our DFT code", "known_error": "In our tests on 61 crystals, our DFT code and VASP agreed within 0.05 eV on a centre and 1 point on a share nine times in ten, but another choice of orbitals often changes a share by 10 to 60% of itself, and typically moves a centre by 0.1 eV, or by 0.3 for an early metal's d and 0.7 for a metal's p."}, "notes": ["Our DFT code projects the states on free atoms' orbitals, made orthogonal by Löwdin's method, and our own script averages over energy, so counts and shares are approximate.", "A shell's centre is the mean energy of the middle 80% of its filled states, over all its element's atoms, and its marks are the means around their 10% and 90% points. Its count includes its share of the bonds, so a formally empty shell has one too.", "Energies are from the Fermi level, and states are counted down to −12 eV, or −17 for Ti 3d. A shell may have gaps between its marks, so its centre is a mean and needn't be a level. Weight in a distant band can pull a mark far out, and the centre too.", "Densities of states are of both spins, and are converged to about 5%, except beside narrow peaks and in dips. Those at the Fermi level are averaged over about 0.1 eV, so beside a steep edge they take in its tail.", "The rest of the states lies in shells that aren't named, such as most elements' outer s, or in no orbital, as between the atoms. Most metals' empty p shells aren't projected on, so their neighbours' counts and shares take in part of that weight.", "The remaining notes are on the crystal's structure and ground state.", "r²SCAN puts the magnetic metals Cr, Fe and Co too low in energy beside many of their compounds, so one that has been made can seem unstable, most of all where that element is among its competing phases.", "r²SCAN can give a metal moments that are too large, or that the real one lacks, and can choose the wrong order."], "structure": {"cell": {"a": 4.279, "c": 13.492}, "sites": [["Ti", "4e", 0, 0, 0.2482], ["Ti", "8g", 0, 0.5, 0.1106], ["Fe", "2a", 0, 0, 0], ["Ru", "2b", 0, 0, 0.5]], "relaxed_in": "r²SCAN", "starting_structure": "a calculated one from the Alexandria database"}, "values": {"filled_shells": {"Ti 3d": {"electrons_per_atom": 2.9, "centre_eV": -1.42, "lower_mark_eV": -3.3, "upper_mark_eV": -0.3}, "Fe 3d": {"electrons_per_atom": 6.9, "centre_eV": -1.77, "lower_mark_eV": -3.3, "upper_mark_eV": -0.8}, "Ru 4d": {"electrons_per_atom": 7.4, "centre_eV": -3.01, "lower_mark_eV": -3.9, "upper_mark_eV": -1.4}}, "states_at_the_fermi_level_per_eV_per_atom": 1.02, "mean_states_per_eV_per_atom_in_ranges_from_the_fermi_level": {"−1.5 to 0 eV": 1.27, "−0.3 to 0 eV": 1.08, "0 to 0.3 eV": 1.08, "0 to 1.5 eV": 1.02}, "shares_at_the_fermi_level_percent": {"Ti 3d": 76, "Fe 3d": 6, "Ru 4d": 3, "the rest": 16}, "states_at_the_fermi_level_per_eV_per_atom_of_its_element": {"Ti 3d": 1.03, "Fe 3d": 0.45, "Ru 4d": 0.25}}, "ground_state": {"method": "r²SCAN", "program": "our DFT code", "energy_above_hull_meV_per_atom": 63, "magnetic_order": "antiferromagnetic"}, "notes_on_the_results": {"notes": ["Within 1.5 eV of the Fermi level the density of states, per eV and atom and averaged over about 0.1 eV, is highest (1.59) at −0.80 eV. It stays above half of that from −2.38 to +0.47 eV, which reaches beyond those 1.5 eV. Within 1.5 eV of the Fermi level it is lowest (0.72) at +0.60 eV."]}, "run_times": {"this_property": ["Our DFT code, r²SCAN single point with density of states (16 atoms, 405 k-points, 2,048-point k-mesh for the density of states, spin-polarised): 8.0 min on 16 vCPUs (AMD EPYC)."]}}